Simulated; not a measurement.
{"formula": "K2PbUBr8", "space_group": "P2/m", "property": "band gap", "method": {"name": "HSE06, without phonons or spin–orbit coupling", "program": "dft", "known_error": "We have no test on such magnets, and in our tests on four magnetic dioxides of actinides HSE06 missed the measured gap by 0.3 eV on average."}, "notes": ["The least direct gap is taken within one spin.", "Spin–orbit coupling, which is left out, may narrow this gap.", "In our tests on 186 insulators with lead, it took 0.3 eV off the gap in the median, and up to 1.4.", "Coordinates of k are in the reciprocal axes of the conventional cell.", "The remaining notes are on the crystal's structure and ground state.", "The ground state's moments on uranium are the spins alone, without the orbital moments that spin–orbit coupling brings. The real moments on uranium, and their order, may be quite different, or they may vanish.", "r²SCAN+U can choose the wrong magnetic order, or give one to a crystal that really has none."], "caution": "The crystal's structure or ground state is in some doubt; see the notes after the results.", "values": {"band_gap_eV": 2.37, "gap_type": "indirect", "valence_top_at": "zone-boundary point k = (0.5, 0.5, 0)", "conduction_bottom_at": "Γ", "least_direct_gap_eV": 2.4, "least_direct_gap_at": "zone-boundary point k = (0.5, 0.5, 0)", "band_gap_with_spin_orbit_eV": null, "sizes_of_the_largest_moments_within_atomic_spheres_μB": {"U": 1.93}}, "structure": {"cell": {"a": 6.834, "b": 9.098, "c": 7.667, "beta": 91.7}, "sites": [["K", "2i", 0, 0.2481, 0], ["Pb", "1g", 0.5, 0, 0.5], ["U", "1h", 0.5, 0.5, 0.5], ["Br", "2m", 0.2535, 0, 0.1839], ["Br", "2n", 0.2754, 0.5, 0.1901], ["Br", "4o", 0.2666, 0.2751, 0.6324]], "relaxed_in": "r²SCAN+U (U = 1 eV on uranium)", "starting_structure": "a calculated one from the Alexandria database"}, "ground_state": {"method": "r²SCAN+U", "program": "dft", "energy_above_hull_meV_per_atom": 64, "band_gap_eV": 1.24, "band_gap_with_spin_orbit_eV": 1.27, "magnetic_order": "ferromagnetic", "kind_of_order_is_decided_in_this_method": false}, "notes_on_the_results": {"notes": ["Both edges belong to the majority spin.", "HSE06 was started in more than one way, since it can stay in whichever state of an open shell it begins with.", "The run that is given began from a filling of the orbitals that a search in PBEsol+U had found, with a U on the d or f orbitals in its semilocal first stage alone.", "It ends 0.9 meV per atom below the state that HSE06 reaches from r²SCAN+U's moments alone, on the same structure.", "Another state of the electrons lies only 0.9 meV per atom above this one in HSE06, and has a gap of about 2.5 eV, so the result hangs on a very small difference in energy.", "HSE06 with spin–orbit coupling isn't set up here for magnets. The change that the coupling makes in r²SCAN+U would leave a gap of 2.39 eV, but what it does to this partly filled shell there needn't hold in HSE06.", "The remaining notes are on the crystal's structure and ground state.", "The magnetic order is undecided, since the lowest states are too close to rank with confidence."]}, "run_times": {"this_property": ["HSE06 single point with band energies, 2 runs (12 atoms, 16 k-points, bands at 4 k-points, spin-polarised): 6.0 to 6.5 min each on 16 vCPUs.", "PBEsol+U single point, 2 runs (12 atoms, 8 k-points, spin-polarised): 12 to 22 s each on 4 vCPUs (Intel Xeon).", "PBEsol+U search for the lowest filling of the orbitals (12 atoms, 8 k-points, spin-polarised, light settings): 2.5 min on 4 vCPUs (Intel Xeon).", "Together these used 3.5 vCPU-hours."]}}